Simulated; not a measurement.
{"material": "amorphous Ge₂₈Se₇₂", "nominal_atomic_percent": {"Ge": 28.0, "Se": 72.0}, "how_its_cells_were_made": "A learned potential (a NEP) cooled 6 melts of about 100 atoms (starting temperature 1200 K) at 0.7 K/ps, under 0.3 GPa, and another, PET-MAD, annealed them. VASP, in r²SCAN+rVV10 without spin, then relaxed each glass's atoms and volume at 0 K. The melts were cooled under a load, which was chosen to bring six trial glasses near their measured densities. So fast a quench leaves more disorder than a real glass has, and the composition may really crystallise or unmix.", "cells": 6, "density": {"method": "The volume that VASP's r²SCAN+rVV10 gave after the learned potential's quench.", "known_error": "It was about 4% under the measured density in 32 chalcogenide glasses and films.", "g_per_cm3": 4.19}, "thermal_conductivity": {"method": "Calculated by the harmonic theory of Allen and Feldman, in r²SCAN+rVV10 without spin, by our plane-wave PAW DFT code. That relaxed each cell's atoms again at its volume, to 0.003 eV/Å, and found its force constants by perturbation theory, at 300 eV and Γ. They were interpolated to 4×4×4 wavevectors, with the long-ranged forces of the Born charges. A mode's diffusivity sums its couplings to the others by the heat flux, and we gave that sum's delta function a Gaussian's standard deviation of 0.4 meV, which is four spacings of the lower half of the modes. The modes have Bose–Einstein statistics, and the structure is frozen at every temperature. Anharmonicity, the long free paths of sound waves, any electrons' heat and a film's interfaces are left out.", "known_error": "It usually reads low, and it failed its check on changes. For about 35 chalcogenide glasses and films at room temperature, it gave a median of about 0.75 of the measured value, and 0.6 to 1.15 for eight in ten. Most bulk selenides read about 0.7, as did Ge₂Sb₂Te₅, the best-measured film, while one laboratory's films and two Te-rich glasses mostly read high. It followed the changes among bulk Ge–Ga–Se glasses, but among like tellurides it did worse than assuming none. Other temperatures are unchecked, and many such glasses soften or crystallise below 600 K.", "numerical_tests": "In tests on about ten chalcogenide cells, another k-point moved the value at 300 K by up to 4%, and the recommended 500 eV by about 1% at most. Leaving out the Born charges' forces lowered it by 2 to 6%. VASP's force constants, with our own sum, gave 7% more in one cell. Twice the atoms moved GeSe₂'s by −1 ± 3%.", "at_300_k_w_per_m_k": 0.147, "its_standard_error_over_the_cells": 0.005, "by_cell_at_300_k_w_per_m_k": {"1": 0.141, "2": 0.166, "3": 0.151, "4": 0.148, "5": 0.145, "6": 0.128}, "thermal_diffusivity_at_300_k_mm2_per_s": 0.115, "by_temperature_w_per_m_k": {"100 K": 0.128, "150 K": 0.138, "200 K": 0.143, "250 K": 0.145, "300 K": 0.147, "400 K": 0.148, "500 K": 0.149, "600 K": 0.149}}, "minimum_thermal_conductivity": {"method": "Cahill and Pohl's formula, for comparison, with the speeds of sound from Voigt's averages of VASP's r²SCAN+rVV10 elastic constants. For those a learned potential proposed how the ions follow a strain.", "known_error": "It reads high. For about 35 chalcogenides, the value at 300 K was a median 1.3 times the measured one, and 1.1 to 2.1 for eight in ten. Such cells' Young's moduli average about 14% under the measured ones, so the speeds are probably a little low.", "longitudinal_and_transverse_speeds_km_per_s": [2.17, 1.16], "at_300_k_w_per_m_k": 0.25, "at_high_temperature_w_per_m_k": 0.25}, "thermodynamics": {"method": "Our harmonic sums over the same r²SCAN+rVV10 modes of our DFT code, at constant volume.", "known_error": "They weren't checked against measurements. They leave out anharmonicity, expansion, the glass transition and the configurational entropy.", "heat_capacity_j_per_g_k": {"100 K": 0.216, "150 K": 0.261, "200 K": 0.284, "250 K": 0.297, "300 K": 0.304, "400 K": 0.312, "500 K": 0.316, "600 K": 0.318}, "vibrational_entropy_at_300_k_j_per_k_and_mole_of_atoms": 40.0, "zero_point_energy_mev_per_atom": 28.5}, "vibrations": {"method": "Our sums over the same harmonic r²SCAN+rVV10 modes and Allen–Feldman diffusivities of our DFT code, with the cells pooled. A participation ratio is 1 where all atoms share a mode's energy equally.", "known_error": "They weren't checked against measurements. In four cells of various glasses, VASP's wavenumbers agreed within about 5 cm⁻¹ (root mean square). So small a cell describes the lowest band poorly, and overstates a localised mode's participation ratio.", "columns": ["per cent of the modes", "their mean diffusivity in mm²/s", "per cent of the conductivity at 300 K", "their mean participation ratio at Γ", "per cent of the infrared intensity at Γ, by the Born charges of every cell"], "by_wavenumber_per_cm": {"0 to 20": [2.7, 0.454, 11.4, 0.41, 0.1], "20 to 40": [8.1, 0.296, 22.0, 0.47, 0.4], "40 to 60": [9.3, 0.212, 18.1, 0.46, 0.8], "60 to 80": [10.4, 0.162, 15.5, 0.45, 1.6], "80 to 100": [10.6, 0.124, 11.9, 0.44, 2.7], "100 to 120": [8.5, 0.084, 6.4, 0.39, 2.7], "120 to 140": [5.7, 0.054, 2.7, 0.3, 1.5], "140 to 160": [2.1, 0.022, 0.4, 0.18, 1.6], "160 to 180": [0.6, 0.008, 0.0, 0.07, 0.6], "180 to 200": [5.7, 0.014, 0.7, 0.12, 2.8], "200 to 220": [3.8, 0.012, 0.4, 0.11, 3.0], "220 to 240": [2.7, 0.009, 0.2, 0.07, 7.4], "240 to 260": [6.8, 0.044, 2.5, 0.18, 35.5], "260 to 280": [8.9, 0.052, 3.7, 0.21, 18.3], "280 to 300": [7.7, 0.039, 2.4, 0.19, 10.5], "300 to 320": [5.4, 0.037, 1.5, 0.16, 9.0], "320 to 340": [0.9, 0.015, 0.1, 0.08, 1.5]}}, "dielectric_response": {"method": "Perturbation theory in r²SCAN+rVV10 by our DFT code, on one shifted k-point, with the ions' part from the harmonic modes at Γ. One soft mode can dominate that part in a cell, so these are medians over every cell.", "known_error": "These weren't checked against measurements, and defect levels in a quenched cell's gap can inflate them. In 99 chalcogenide cells the electronic constant was a median 6% above that of a method in VASP, and the static one 9%. In cells 1 and 4, the program warned that the k-points may be too few for this response.", "electronic_dielectric_constant": 6.31, "static_dielectric_constant": 8.89, "mean_born_charges_e": {"Ge": 2.35, "Se": -0.91}}, "run_times": ["r²SCAN+rVV10 relaxation, perturbation theory with a field and Allen–Feldman sums in our DFT code, 6 runs (100 atoms): 762 to 1,268 s each on 16 vCPUs (AMD EPYC)."]}